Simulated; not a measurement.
{"formula": "Th4Sb2AsP", "space_group": "P2/m", "property": "plasma frequency and Fermi velocity", "method": {"name": "r²SCAN+rVV10", "program": "The DFT code and BoltzTraP2 26.3.1", "known_error": "In our tests on 28 metals, its plasma frequencies missed the measured ones by 13% in the median and were mostly too high, most of all in the magnets Fe and FeSn, at 1.7 and 2.6 times the measured."}, "notes": ["BoltzTraP2 interpolated the bands from 660 irreducible k-points. The sums over the Fermi surface are at 300 K, without spin–orbit coupling. The plasma frequency is Drude's, unscreened. All electrons are taken to have one mean free path λ, which isn't calculated. Correlations that make electrons heavier are left out."], "values": {"plasma_frequency_eV": 2.61, "rms_fermi_velocity_1e5_m_per_s": 4.28, "resistivity_times_mean_free_path_1e-16_ohm_m2": 32.7, "lowest_plasma_frequency_eV": 1.7, "highest_plasma_frequency_eV": 2.99, "resistivity_times_mean_free_path_along_best_axis_1e-16_ohm_m2": 25.8, "resistivity_times_mean_free_path_along_worst_axis_1e-16_ohm_m2": 69.4}, "structure": {"cell": {"a": 7.474, "b": 4.307, "c": 7.6, "beta": 109.09}, "sites": [["Th", "2m", 0.247, 0, 0.7216], ["Th", "2n", 0.2667, 0.5, 0.2819], ["Sb", "1a", 0, 0, 0], ["Sb", "1e", 0.5, 0.5, 0], ["As", "1f", 0, 0.5, 0.5], ["P", "1g", 0.5, 0, 0.5]], "relaxed_in": "r²SCAN+rVV10", "starting_structure": "a calculated one from the Alexandria database"}, "ground_state": {"method": "r²SCAN+rVV10", "program": "dft", "energy_above_hull_meV_per_atom": 0, "magnetic_order": "none"}, "notes_on_the_results": {"notes": ["The plasma frequency is 2.99 eV along b, 2.93 along a and 1.70 normal to the ab plane, with a root mean square of 2.61. On their own k-mesh, these sums have 0.41 states per eV and atom at the Fermi level.", "The resistivity times λ is 25.8 × 10⁻¹⁶ Ω m² along b, 26.0 along a and 69.4 normal to the ab plane, with a harmonic mean of 32.7."]}, "run_times": {"this_property": ["r²SCAN+rVV10 single point with band energies, 5 runs (8 atoms, 210 k-points): from 14 s (bands at 100 k-points) to 34 s (bands at 660 k-points) on 16 vCPUs (Intel Xeon), summing to 1.8 min.", "BoltzTraP2, band interpolation and Boltzmann transport, 3 runs (8 atoms): from 2 s (5 bands, 100 irreducible k-points) to 4 s (6 bands, 660 irreducible k-points) on 4 vCPUs (Intel Xeon), summing to 9 s.", "Together these used 29 vCPU-minutes."]}}